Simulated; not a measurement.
{"formula": "LiTi3Nb(PO4)6", "space_group": "R3", "property": "electric field gradients and quadrupole couplings", "method": {"name": "r²SCAN", "program": "dft", "known_error": "In our tests on 74 crystals, 83 quadrupole couplings of various elements lay typically 10% from the measured ones, and within 25% four times in five, though small ones can be far off."}, "notes": ["The gradients are for atoms at rest. Vzz is the tensor's principal value of largest size. A coupling is the size of eQVzz/h, for the isotope's tabulated quadrupole moment Q (Stone, IAEA, INDC(NDS)-0833, 2021). A site's number counts its element's sites in the structure's order.", "The remaining notes are on the crystal's structure and ground state.", "In a wide-gap oxide of Ti, V, Nb, Ta, Mo or W, the gap in r²SCAN is typically 0 to 15% below the measured edge of absorption, by our tests."], "caution": "Some of these results are doubtful; see the notes after them.", "structure": {"cell": {"a": 8.542, "c": 21.739}, "sites": [["Li", "3a", 0, 0, 0.0136], ["Ti", "3a", 0, 0, 0.1407], ["Ti", "3a", 0, 0, 0.3557], ["Ti", "3a", 0, 0, 0.6347], ["Nb", "3a", 0, 0, 0.8521], ["P", "9b", 0.0079, 0.2917, 0.7414], ["P", "9b", 0.0014, 0.7189, 0.2468], ["O", "9b", 0.0071, 0.818, 0.1871], ["O", "9b", 0.0478, 0.208, 0.4032], ["O", "9b", 0.0058, 0.8197, 0.9075], ["O", "9b", 0.0466, 0.2046, 0.6871], ["O", "9b", 0.1451, 0.4792, 0.4678], ["O", "9b", 0.1747, 0.7112, 0.9685], ["O", "9b", 0.1797, 0.7212, 0.2526], ["O", "9b", 0.1624, 0.4875, 0.7461]], "relaxed_in": "r²SCAN", "starting_structure": "a calculated one from the Materials Project"}, "values": {"sites": {"Li": {"Vzz_1e21_V_per_m2": 0.043, "asymmetry": 0.0, "isotope": "7Li", "quadrupole_coupling_size_MHz": 0.042, "highest_NQR_line_MHz": 0.021}, "Ti1": {"Vzz_1e21_V_per_m2": -0.55, "asymmetry": 0.0, "isotope": "49Ti", "quadrupole_coupling_size_MHz": 3.28, "highest_NQR_line_MHz": 0.702}, "Ti2": {"Vzz_1e21_V_per_m2": 1.25, "asymmetry": 0.0, "isotope": "49Ti", "quadrupole_coupling_size_MHz": 7.47, "highest_NQR_line_MHz": 1.6}, "Ti3": {"Vzz_1e21_V_per_m2": 1.03, "asymmetry": 0.0, "isotope": "49Ti", "quadrupole_coupling_size_MHz": 6.18, "highest_NQR_line_MHz": 1.32}, "Nb": {"Vzz_1e21_V_per_m2": -0.57, "asymmetry": 0.0, "Vzz_axis": "along c", "isotope": "93Nb", "quadrupole_coupling_size_MHz": 4.42, "highest_NQR_line_MHz": 0.737}, "P1": {"Vzz_1e21_V_per_m2": 2.11, "asymmetry": 0.24}, "P2": {"Vzz_1e21_V_per_m2": 1.81, "asymmetry": 0.85}, "O1": {"Vzz_1e21_V_per_m2": 9.49, "asymmetry": 0.06, "isotope": "17O", "quadrupole_coupling_size_MHz": 5.87, "highest_NQR_line_MHz": 1.76}, "O2": {"Vzz_1e21_V_per_m2": 9.44, "asymmetry": 0.12, "isotope": "17O", "quadrupole_coupling_size_MHz": 5.85, "highest_NQR_line_MHz": 1.75}, "O3": {"Vzz_1e21_V_per_m2": 9.12, "asymmetry": 0.18, "isotope": "17O", "quadrupole_coupling_size_MHz": 5.65, "highest_NQR_line_MHz": 1.68}, "O4": {"Vzz_1e21_V_per_m2": 9.66, "asymmetry": 0.1, "isotope": "17O", "quadrupole_coupling_size_MHz": 5.98, "highest_NQR_line_MHz": 1.79}, "O5": {"Vzz_1e21_V_per_m2": 9.45, "asymmetry": 0.04, "isotope": "17O", "quadrupole_coupling_size_MHz": 5.85, "highest_NQR_line_MHz": 1.76}, "O6": {"Vzz_1e21_V_per_m2": 9.65, "asymmetry": 0.1, "isotope": "17O", "quadrupole_coupling_size_MHz": 5.97, "highest_NQR_line_MHz": 1.79}, "O7": {"Vzz_1e21_V_per_m2": 9.37, "asymmetry": 0.1, "isotope": "17O", "quadrupole_coupling_size_MHz": 5.8, "highest_NQR_line_MHz": 1.74}, "O8": {"Vzz_1e21_V_per_m2": 9.49, "asymmetry": 0.36, "isotope": "17O", "quadrupole_coupling_size_MHz": 5.88, "highest_NQR_line_MHz": 1.72}}}, "ground_state": {"method": "r²SCAN", "program": "dft", "energy_above_hull_meV_per_atom": 9, "magnetic_order": "none"}, "notes_on_the_results": {"notes": ["By Löwdin's projections, Nb's d orbitals hold 2.90 electrons, and dxy + dx²−y² − (dxz + dyz)/2 − dz² is +0.02, with z along the axis of Vzz. These counts move charge from anions to cations, so they compare only between sites with like neighbours, and to about 0.03 electron. A positive imbalance makes Vzz more positive, but uneven p orbitals, which aren't counted, often outweigh it.", "Where the asymmetry is near 1, Vzz's sign and axis say little."]}, "run_times": {"this_property": ["r²SCAN single point with electric field gradients (35 atoms, 98 k-points): 23 s on 16 vCPUs (Intel Xeon).", "r²SCAN single point (35 atoms, 98 k-points): 35 s on 16 vCPUs (Intel Xeon).", "Together these used 15 vCPU-minutes."]}}